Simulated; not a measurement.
{"title": "The binding of Ti–Ti pairs in Rh", "host": {"structure": "face-centred cubic", "space_group": "Fm-3m (225)", "sites_in_the_supercell": 108, "its_shortest_side_Å": 11.4}, "method": "Plane-wave PAW DFT in VASP 6.6.1, at 0 K and with no zero-point energy, in one periodic supercell of the ideal crystal. The learned potential PET-MAD proposed starts, and r²SCAN relaxed them. PBEsol and RPBE are single points on those structures, scaled to each one's own volume, and might themselves prefer others. All three share r²SCAN's corrections for a denser k-mesh and for elastic images. Relaxations were at a fixed lattice, at 420 eV on a 2×2×2 shifted mesh. The pairs' began shaken, and any symmetry that they nearly ended with was then made exact. The guests' values are from final single points at 500 eV, on a 4×4×4 shifted mesh, with Gaussian smearing of 0.2 eV extrapolated to none. The denser mesh is 6×6×6 shifted, with r²SCAN's density held, so VASP warns of its stress and forces, which aren't used. The potential relaxed 15 placings of the pair, and r²SCAN 3 of those: the nearest few, and the potential's lowest. So a lower form, or a bound one further apart, can have been missed. Alone, Ti was first relaxed without spin, and then given a starting moment in the final point. No lone moment over 0.15 μB lasted, and the pairs ran without spin. A run with spin began with a few cycles of PBEsol+U, which aren't meant to converge, so that its moments started full. No value has a U.", "definitions": "A binding energy is the total energy of the two lone guests' cells, less that of the pair's cell and the perfect one, so it's positive where they attract. It's corrected for each cell's elastic energy with its periodic images, by point dipoles in an anisotropic continuum, from r²SCAN's stresses and stiffness in all three methods. Each guest is on the site that r²SCAN found lowest for it alone, of those listed as tried, and may shift in a pair. Only the lowest place of each sort is given, and another, such as a second kind of void, can lie within 0.03 eV. The host lacks only the atoms that the guests replace. No further vacancy, antisite or third guest takes part, and nothing precipitates, though any of those may lie far lower. Spins are collinear, with no spin–orbit coupling. A relaxation volume is that by which the free crystal would swell, and a moment is that in the atom's own sphere. A guest's neighbours are the host's atoms up to 0.35 Å beyond its nearest. A lone guest's offset of under 0.1 Å from its site may only be left from a shaken start.", "lab_check": "Pairs of two substitutional guests narrowly missed one of our marks against measurements. For five first-neighbour pairs of In in Cu and Ag, measured by perturbed angular correlation (tabulated by Baumvol et al., Phys. Rev. B 22, 5115), r²SCAN's mean error is 0.032 eV, or 29% of their mean binding, where the mark was 30%. But its mean error in their differences is 78% of the mean difference, where the mark was 70%. The sign is right in those five, and in five of six others of In in Ag (measured by Sternik and Królas). The sixth, In–Mn, attracts in the lab, while r²SCAN finds next to no binding. No other host, and no non-metal guest, was checked.", "known_errors": "The cell's size is probably the largest error. Going from 108 to 256 atoms moved r²SCAN's binding energy of the closest pair by 0.004 eV (2%) for Al–Al in Cu and 0.005 (10%) for Cu–Cu in Al, but by 0.08 (48%) for Ti–O in Al, whose greatest fell by 0.06 (60%). So one of under about 0.1 eV may be the cell's, even where the methods agree. Relaxing at the coarser settings can leave 0.02 eV, which is 20% of a weak binding of 0.1 eV. In five cases, denser meshes moved r²SCAN's by up to 0.024 eV (at most 14% of a case's largest), and the other two methods', with the shared correction, by up to 0.04 (at most 42%). In two, a higher cutoff with harder datasets moved them by up to 0.008 eV (5%). Those tests moved a lone guest's relaxation volume by up to 1.3 Å³ (20%). A harder search with the same potential, from another seed, found no lower pair in 6 of 6 cases. All these tests were in Al or Cu, but for one of the self-consistent mesh in Mo. Halving the smearing moves a binding energy by 0.005 eV on average (5% of a weak one), and by up to 0.025. No second code has repeated these values.", "host's_volume_per_atom_Å³": {"r²SCAN": 13.77, "PBEsol": 13.5, "RPBE": 14.31}, "lone_guests_in_r²SCAN": {"Ti": {"site": "in place of Rh", "neighbours_Å": "12 Rh at 2.68", "off_its_site_Å": 0.0, "Bader_charge": 1.53, "moment_μB": 0.0, "relaxation_volume_Å³": 1.3, "principal_elastic_dipoles_eV": [2.2, 2.2, 2.2]}}, "pairs": [{"distance_Å": 2.89, "binding_energy_eV": {"r²SCAN": -0.39, "PBEsol": -0.372, "RPBE": -0.35}, "of_which_the_corrections_eV": {"for_images": 0.002, "to_the_densest_mesh": -0.001}, "r²SCAN": {"their_sites'_distance_Å": 2.69, "shared_neighbours": 4, "change_in_relaxation_volume_Å³": 0.1, "host's_largest_move_Å": 0.04, "first Ti": {"neighbours_Å": "1 Rh at 2.60, 4 Rh at 2.64, 2 Rh at 2.68, 4 Rh at 2.71", "off_its_site_Å": 0.1, "Bader_charge": 1.5}, "second Ti": {"neighbours_Å": "1 Rh at 2.60, 4 Rh at 2.64, 2 Rh at 2.68, 4 Rh at 2.71", "off_its_site_Å": 0.1, "Bader_charge": 1.5}}}, {"distance_Å": 3.78, "binding_energy_eV": {"r²SCAN": -0.071, "PBEsol": -0.07, "RPBE": -0.068}, "of_which_the_corrections_eV": {"for_images": 0.001, "to_the_densest_mesh": -0.006}, "r²SCAN": {"their_sites'_distance_Å": 3.81, "shared_neighbours": 4, "change_in_relaxation_volume_Å³": -0.2, "host's_largest_move_Å": 0.03, "first Ti": {"neighbours_Å": "8 Rh at 2.68, 4 Rh at 2.69", "off_its_site_Å": 0.01, "Bader_charge": 1.53}, "second Ti": {"neighbours_Å": "8 Rh at 2.68, 4 Rh at 2.69", "off_its_site_Å": 0.01, "Bader_charge": 1.53}}}, {"distance_Å": 4.67, "binding_energy_eV": {"r²SCAN": -0.094, "PBEsol": -0.078, "RPBE": -0.079}, "of_which_the_corrections_eV": {"for_images": 0.001, "to_the_densest_mesh": -0.006}, "r²SCAN": {"their_sites'_distance_Å": 4.66, "shared_neighbours": 2, "change_in_relaxation_volume_Å³": -0.2, "host's_largest_move_Å": 0.03, "first Ti": {"neighbours_Å": "3 Rh at 2.67, 5 Rh at 2.68, 2 Rh at 2.69, 2 Rh at 2.70", "off_its_site_Å": 0.01, "Bader_charge": 1.53}, "second Ti": {"neighbours_Å": "3 Rh at 2.67, 5 Rh at 2.68, 2 Rh at 2.69, 2 Rh at 2.70", "off_its_site_Å": 0.01, "Bader_charge": 1.53}}}], "greatest_binding_energy_of_these_eV": {"r²SCAN": -0.071, "PBEsol": -0.07, "RPBE": -0.068}, "the_methods'_agreement": {"the_closest_form": "repels in r²SCAN, PBEsol and RPBE", "each_method's_lowest_form": "repels in r²SCAN, PBEsol and RPBE", "methods_that_prefer_another_form_than_r²SCAN's_by_over_0.02_eV": "none"}, "atoms_near_r²SCAN's_lowest_pair_Å": "Ti 0.00 0.00 0.00; Ti 0.00 -3.78 0.00; Rh -1.90 -1.89 0.00; Rh 0.00 -1.89 1.90; Rh 1.90 -1.89 0.00; Rh 0.00 -1.89 -1.90; Rh -1.89 0.01 1.89; Rh 1.89 0.01 1.89; Rh -1.89 -3.79 1.89; Rh -1.89 0.01 -1.89; Rh 1.89 -3.79 1.89; Rh 1.89 0.01 -1.89; Rh -1.89 -3.79 -1.89; Rh 1.89 -3.79 -1.89; Rh -1.89 1.91 0.00; Rh 0.00 1.91 1.89; Rh -1.89 -5.69 0.00; Rh 0.00 -5.69 1.89; Rh 1.89 1.91 0.00; Rh 0.00 1.91 -1.89; Rh 1.89 -5.69 0.00; Rh 0.00 -5.69 -1.89", "doubts": ["Some of these results are doubtful; see the notes after them."], "notes_on_the_results": {"doubts": ["r²SCAN's binding energy is still -0.09 eV in the farthest form, so further shells, and the guests' periodic images, may matter too."]}, "run_times": ["a reference's energy against its size, by r²SCAN in VASP (1 atoms): 79 s on 32 vCPUs (AMD EPYC).", "a reference's energy against its size, by PBEsol in VASP (1 atoms): 105 s on 32 vCPUs (AMD EPYC).", "a reference's energy against its size, by RPBE in VASP (1 atoms): 43 s on 32 vCPUs (AMD EPYC).", "a relaxation by r²SCAN at the quick settings, in VASP, 5 runs (108 atoms): 1,377 to 2,249 s each on 32 vCPUs (AMD EPYC, Intel Xeon).", "the strained host, for its stiffness, by r²SCAN in VASP, 6 runs (1 atoms): 308 to 544 s each on 32 vCPUs (AMD EPYC, Intel Xeon).", "tests of the perfect cell for a distortion and a moment, by r²SCAN in VASP (108 atoms): 8,045 s on 32 vCPUs (AMD EPYC).", "a single point by r²SCAN at the final settings, and on a denser mesh with its density held, in VASP, 5 runs (108 atoms): 3,075 to 16,201 s each on 32 vCPUs (AMD EPYC, Intel Xeon).", "a search with the learned potential PET-MAD, 2 runs: 53 to 63 s each on 8 vCPUs (AMD EPYC).", "a single point by PBEsol at the final settings, in VASP, 5 runs (108 atoms): 488 to 3,412 s each on 32 vCPUs (AMD EPYC, Intel Xeon).", "a single point by RPBE at the final settings, in VASP, 5 runs (108 atoms): 757 to 4,856 s each on 32 vCPUs (AMD EPYC)."]}